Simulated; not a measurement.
{"formula": "SrRhIr", "space_group": "Imma", "property": "Bader charges", "method": {"name": "r²SCAN, with Bader's analysis of the density", "program": "our DFT code", "known_error": "In our tests on over 100 crystals, our DFT code's and VASP's mean charges of an element differed by 0.01 e in the median, and by about 0.3 e at most, in perchlorates, where our DFT code's match a calculation with all the electrons."}, "notes": ["A Bader charge is not an oxidation state: in a salt it's usually smaller, and in an alloy it also counts how the atoms share the space.", "Our own script averages the atoms' charges, and gives any maximum of the density on a bond between two like atoms of a non-metal or metalloid to those atoms.", "Electrons between the atoms, as in an electride, count as an atom's unless the density has a maximum there.", "The values leave out spin–orbit coupling."], "values": {"mean_charges_e": {"Sr": 1.31, "Rh": -0.54, "Ir": -0.77}, "mean_basin_volumes_Å3": {"Sr": 16.1, "Rh": 19.4, "Ir": 21.5}}, "structure": {"cell": {"a": 5.288, "b": 5.53, "c": 7.788}, "sites": [["Sr", "4e", 0, 0.25, 0.6239], ["Rh", "4a", 0, 0, 0], ["Ir", "4c", 0.25, 0.25, 0.25]], "relaxed_in": "r²SCAN", "starting_structure": "a calculated one from the Alexandria database"}, "ground_state": {"method": "r²SCAN", "program": "our DFT code", "energy_above_hull_meV_per_atom": 16, "magnetic_order": "none"}, "run_times": {"this_property": ["Our DFT code, r²SCAN single point with Bader charges (6 atoms, 10×10×10 k-mesh): 24 s on 4 vCPUs (AMD EPYC)."]}}